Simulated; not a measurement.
{"formula": "NiSbF", "space_group": "Pmn2_1", "property": "magnetic ordering temperature, exchange couplings and magnons", "method": {"name": "r²SCAN linear response, with a classical Monte Carlo", "program": "The DFT code and UppASD 6.0.2"}, "notes": ["These values belong to the calculated collinear order, which may well not be the real one, and another order would have others.", "The spins are turned slightly, with all the electrons free to relax, and the energy is mapped on E = −Σ J e·e over pairs of unit vectors, so a positive J favours parallel spins.", "The model leaves out anisotropy, which can hold a collinear order against a small gain.", "The Curie–Weiss temperature is much rougher than an ordering temperature, and can have the wrong sign where couplings compete.", "A coupling's neighbours are the number of such pairs that an atom of its first site has, on average.", "The values leave out spin–orbit coupling.", "The remaining notes are on the crystal's structure and ground state.", "Without a U, r²SCAN can turn an insulating oxide or halide with moments into a metal.", "r²SCAN can give a metal moments that are too large, or that the real one lacks, and can choose the wrong order."], "caution": "Some of these results are doubtful; see the notes after them.", "values": {"neel_temperature_K": null, "mean_field_temperature_K": null, "curie_weiss_temperature_K": -181, "model_keeps_the_order": false, "magnon_bandwidth_meV": null, "mean_spins_with_what_they_induce_μB": {"Ni": 1.22}, "chief_couplings": [{"pair": "Ni–Ni", "distance_Å": 3.55, "neighbours": 2, "spins": "parallel", "J_meV": -2.1}, {"pair": "Ni–Ni", "distance_Å": 3.72, "neighbours": 4, "spins": "opposed", "J_meV": -1.7}, {"pair": "Ni–Ni", "distance_Å": 4.81, "neighbours": 4, "spins": "opposed", "J_meV": -2.0}, {"pair": "Ni–Ni", "distance_Å": 5.91, "neighbours": 4, "spins": "parallel", "J_meV": 4.9}, {"pair": "Ni–Ni", "distance_Å": 6.95, "neighbours": 4, "spins": "opposed", "J_meV": -6.0}, {"pair": "Ni–Ni", "distance_Å": 7.09, "neighbours": 2, "spins": "parallel", "J_meV": 7.9}, {"pair": "Ni–Ni", "distance_Å": 9.64, "neighbours": 4, "spins": "opposed", "J_meV": -8.1}, {"pair": "Ni–Ni", "distance_Å": 10.1, "neighbours": 4, "spins": "parallel", "J_meV": -2.6}]}, "structure": {"cell": {"a": 3.547, "b": 6.05, "c": 4.73}, "sites": [["Ni", "2a", 0, 0.1865, 0], ["Sb", "2a", 0, 0.5724, 0.2392], ["F", "2a", 0, 0.946, 0.7081]], "relaxed_in": "r²SCAN", "starting_structure": "a calculated one from the Open Quantum Materials Database"}, "ground_state": {"method": "r²SCAN", "program": "dft", "energy_above_hull_meV_per_atom": 446, "magnetic_order": "antiferromagnetic"}, "notes_on_the_results": {"notes": ["An oxide or a halide without a gap is often a false metal, whose couplings can be far from the real crystal's.", "In this calculation it is a metal.", "All of one atom's couplings add up to: Ni +73.4 meV. In such a sum each counts as positive where it favours this order. The model fades them out between 12 and 24 Å, and each sum is of the faded ones, though the chief couplings are given whole. Couplings that aren't listed change these sums markedly. In the model, parallel spins lie 60 meV per spin above this order, with the structure held.", "Cooled in UppASD, the model ends in another collinear order, 6.2 meV per spin below this order. That gain is 14.4% of the cooled state's energy. In that state the Ni–Ni pairs at 6.95 Å that are opposed in this order have a mean cosine of 0.00, and the Ni–Ni pairs at 9.64 Å that are opposed in this order have a mean cosine of 0.00.", "In a classical Monte Carlo (UppASD) the cooled state orders at 264 K, against 331 K in mean field. Since that state isn't the collinear order that was calculated, neither of its temperatures is given as a value. Couplings from small turns may not hold so far from the calculated order, so they suggest only that turning some spins would lower it. In one direction its order has next to no stiffness, since its layers or chains are hardly coupled or since couplings cancel, and a lone layer or chain of such spins never quite orders. So the Monte Carlo's figure is only an estimate: the temperature at which the order spreads across the finite sample that was simulated, or across one of its layers. Whether and where the real crystal orders would depend on its anisotropy and on quantum fluctuations, which are left out.", "The response is on a k-mesh of 1,078 points, with a smearing of 0.1 eV.", "A metal's distant couplings converge slowly. In our test on 142 metals of up to 16 atoms, by the force theorem, a k-mesh 1.5 times as fine, with the couplings faded out by 36 Å, changed the mean-field temperature by a median 1%. It changed those stiffnesses and magnon speeds that we would give as values by a median 3%, and one in ten by over 14%, and it reversed the order's stability against small turns in 9 of the metals.", "The remaining notes are on the crystal's structure and ground state.", "The crystal's relaxation moved far from the starting structure."]}, "run_times": {"this_property": ["r²SCAN single point (6 atoms, 144 k-points, spin-polarised, light settings): 9 s on 4 vCPUs (Intel Xeon).", "r²SCAN single point with exchange couplings (6 atoms, 1,078 k-points, spin-polarised): 12 min on 16 vCPUs (Intel Xeon).", "UppASD, classical Heisenberg Monte Carlo temperature scan with the model's ground state (2 spins and 1,140 couplings per cell, supercells of some thousands of spins): 14 min on 2 vCPUs (AMD EPYC).", "Together these used 3.7 vCPU-hours."]}}